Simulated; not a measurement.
{"formula": "KSc(SeO3)2", "space_group": "P6_3mc", "property": "electric field gradients and quadrupole couplings", "method": {"name": "r²SCAN", "program": "dft", "known_error": "In our tests on 74 crystals, 83 quadrupole couplings of various elements lay typically 10% from the measured ones, and within 25% four times in five, though small ones can be far off."}, "notes": ["The gradients are for atoms at rest. Vzz is the tensor's principal value of largest size. A coupling is the size of eQVzz/h, for the isotope's tabulated quadrupole moment Q (Stone, IAEA, INDC(NDS)-0833, 2021). A site's number counts its element's sites in the structure's order.", "The remaining notes are on the crystal's structure and ground state.", "The gap in r²SCAN is typically 20 to 30% too narrow, by our tests."], "values": {"sites": {"K": {"Vzz_1e21_V_per_m2": 0.82, "asymmetry": 0.0, "isotope": "39K", "quadrupole_coupling_size_MHz": 1.19, "highest_NQR_line_MHz": 0.596}, "Sc": {"Vzz_1e21_V_per_m2": 1.34, "asymmetry": 0.0, "Vzz_axis": "along c", "isotope": "45Sc", "quadrupole_coupling_size_MHz": 7.14, "highest_NQR_line_MHz": 1.53}, "Se1": {"Vzz_1e21_V_per_m2": -34.9, "asymmetry": 0.0}, "Se2": {"Vzz_1e21_V_per_m2": -36.4, "asymmetry": 0.0}, "O1": {"Vzz_1e21_V_per_m2": 13.5, "asymmetry": 0.01, "isotope": "17O", "quadrupole_coupling_size_MHz": 8.36, "highest_NQR_line_MHz": 2.51}, "O2": {"Vzz_1e21_V_per_m2": 13.4, "asymmetry": 0.02, "isotope": "17O", "quadrupole_coupling_size_MHz": 8.28, "highest_NQR_line_MHz": 2.48}}}, "structure": {"cell": {"a": 5.602, "c": 11.695}, "sites": [["K", "2b", "1/3", "2/3", 0], ["Sc", "2b", "1/3", "2/3", 0.3113], ["Se", "2a", 0, 0, 0.349], ["Se", "2b", "1/3", "2/3", 0.6467], ["O", "6c", 0.1561, 0.8439, 0.4167], ["O", "6c", 0.4908, 0.5092, 0.7095]], "relaxed_in": "r²SCAN", "starting_structure": "a guess, made by putting other elements into another crystal's structure, and relaxing or resizing it with learned potentials"}, "ground_state": {"method": "r²SCAN", "program": "dft", "energy_above_hull_meV_per_atom": 0, "magnetic_order": "none"}, "run_times": {"this_property": ["r²SCAN single point with electric field gradients (20 atoms, 196 k-points): 33 s on 4 vCPUs (Intel Xeon)."]}}